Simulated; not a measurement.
{"formula": "V8Ga", "space_group": "I4/mmm", "property": "relaxed structure and formation energy", "method": {"name": "r²SCAN", "program": "dft", "known_error": "On magnetic metals in our tests, it missed measured formation enthalpies by 0.08 eV per atom and volumes by 2% on average. Its competing phases and elements may have used one too. Put on one zero, their energies agreed within 0.13 meV per atom in nine of ten, but about one magnetic run in fifty ended in another state."}, "notes": ["A learned potential took the relaxation's first steps, and DFT finished it. No distortion of lower symmetry was looked for, except any that an order of spins or orbitals brings, so the crystal may be unstable against one.", "The hull is built from a list of measured and predicted phases of these elements, in the same method. Most of those were relaxed by a learned potential and then loosely by DFT, which in a few left the potential's cell as it was.", "In our tests the cohesive energies of 22 transition metals missed by 0.4 eV per atom on average, and a compound carries its elements' errors in proportion.", "The states at the Fermi level are averaged over about 0.1 eV.", "A label such as V1 counts that element's sites, in the structure's order.", "The formation energy is relative to bcc V and α-Ga.", "Our list of phases has no other structure of this formula, so none was compared."], "caution": "Some of these results are doubtful; see the notes after them.", "structure": {"cell": {"a": 8.929, "c": 3.059}, "sites": [["V", "8h", 0.3297, 0.3297, 0], ["V", "8i", 0.3357, 0, 0], ["Ga", "2a", 0, 0, 0]], "relaxed_in": "r²SCAN", "before_relaxation": {"source": "a calculated one from the Alexandria database", "space_group": "I4/mmm", "cell": {"a": 8.938, "c": 3.069}, "sites": [["V", "8h", 0.3286, 0.3286, 0], ["V", "8i", 0.3349, 0, 0], ["Ga", "2a", 0, 0, 0]]}}, "values": {"formation_energy_eV_per_atom": -0.096, "energy_above_hull_meV_per_atom": 34, "cohesive_energy_eV_per_atom": 4.56, "band_gap_eV": 0.0, "states_at_fermi_level_per_eV_per_atom": 0.98, "unenhanced_sommerfeld_coefficient_mJ_per_K2_per_mol_of_atoms": 2.31, "density_g_per_cm3": 6.5, "volume_Å3_per_atom": 13.55, "magnetic_order": "antiferromagnetic", "kind_of_order_is_decided_in_this_method": true, "net_moment_μB_per_formula_unit": 0.0, "dimensions_of_bonding": 3, "is_polar": false, "nearest_neighbours_Å": {"V–V": 2.53, "V–Ga": 2.64}, "neighbours": {"V1": "12 V (6 at 2.53 to 2.61 and 6 at 2.94 to 3.06 Å) and 2 Ga at 2.64 Å", "V2": "13 V (8 at 2.58 to 2.61 and 5 at 2.93 to 3.06 Å) and 1 Ga at 3.00 Å", "Ga": "12 V (8 at 2.64 and 4 at 3.00 Å) and 2 Ga at 3.06 Å"}, "lowest_mixture_of_other_formulas": [{"formula": "V7Ga", "space_group": "F4_132", "share_of_atoms": 0.889, "formation_energy_eV_per_atom": -0.147, "structure_is_from": "our own calculations"}, {"formula": "V", "share_of_atoms": 0.111}], "energy_above_that_mixture_meV_per_atom": 34}, "notes_on_the_results": {"notes": ["The relaxed crystal is itself among the listed phases, one from Alexandria.", "DFT often gives a metal weak moments that the real one lacks, so this one's may not be real.", "In its magnetic order, a distortion strains the crystal by up to 0.7% and shifts atoms by up to 0.01 Å, which is averaged out in the structure that is given."]}, "run_times": {"relaxation_and_ground_state": ["The learned potential PET-OMat, first guess at the structure, which DFT may not use (9 atoms): 11 s on 4 vCPUs (AMD EPYC).", "r²SCAN single point, 23 runs: from 7 s (9 atoms, 375 k-points, light settings) to 1.9 min (9 atoms, 375 k-points, spin-polarised, light settings) on 4 vCPUs (AMD EPYC), summing to 19 min.", "r²SCAN single point, 14 runs (spin-polarised): from 14 s (18 atoms, 160 k-points, light settings) to 57 s (18 atoms, 384 k-points) on 16 vCPUs (AMD EPYC), summing to 7.5 min.", "r²SCAN relaxation, 5 runs (spin-polarised): from 18 s (9 atoms, 375 k-points, 5 steps) to 62 s (18 atoms, 168 k-points, 6 steps) on 16 vCPUs (AMD EPYC), summing to 2.5 min.", "r²SCAN single point with band energies (18 atoms, 384 k-points, bands at 266 k-points, spin-polarised): 96 s on 16 vCPUs (AMD EPYC).", "Together these used 4.3 vCPU-hours."]}}